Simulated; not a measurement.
{"title": "Diffusion of Na through Mo₃Al, by Mo vacancies", "series": ["Guests in Mo₃Al, on the Mo site", "Na in intermetallic compounds, on a host atom's site"], "method": "Plane-wave PAW DFT in our DFT code, in a neutral periodic cell of the ideal crystal, of fixed size, at 0 K, with no zero-point energy or spin–orbit coupling. The learned potential PET-MAD-S 1.6 proposed starting structures, and gives none of the values. r²SCAN relaxed them with quicker settings: a 2×2×2 k-mesh, a smearing of 0.2 eV, coarser grids, larger cores for a host's late metals, and plane waves that fade out around 390 eV. r²SCAN's energies are single points at those structures, on a 5×5×5 mesh (interpolated from a coarser one) with that cutoff at 450 eV and a search for lower electronic and magnetic states, and are extrapolated from a smearing of 0.1 eV to none. PBEsol, RPBE and optB86b-vdW gave single points on the coarse mesh, with spin only where r²SCAN has moments and with those structures stretched to each one's own lattice, and take r²SCAN's correction for the mesh.", "search": "The potential found 13 forms and tried 93 paths between them. r²SCAN then made 20 relaxations, screened the saddles that could matter by single points, and made 11 climbing-image elastic bands, from bent starts. No saddle's vibrations were calculated. The search allows one vacancy, within 4.7 Å of the guest, and at most one host atom on a wrong site, so it leaves out clusters of vacancies. This is diffusion through the perfect lattice, while in a real film grain boundaries are often much faster.", "definitions": "The migration barrier is the highest saddle of the lowest path found on which the guest can travel without end, over the defect's lowest form. The pair has to travel as a whole, so the vacancy must also get round the guest, or leave it and come back. A binding energy is positive where the two attract. The activation energies are the highest saddle over the lone guest on its site, with and without the cost of making the vacancy, and hold at low temperature while few guests are paired. But where a vacancy costs less than the binding energy, most guests on these sites are paired in equilibrium, so the one with equilibrium vacancies counts from the pair, and equals the migration barrier. Clusters aren't allowed for. A guest that prefers another sort of site has to pay that difference too. A removed host atom goes to a reservoir at either of two limits. Each is where the host meets that pure element (body-centred cubic Mo; face-centred cubic Al) or, if that comes first, where the other element's vacancies cost nothing. Each method has its own limits, which are named as in r²SCAN. These are outer bounds, which ignore antisites, the host's other compounds and any that the guest would form. A relaxation volume is by how much the defect would swell a free crystal, and directions are on the conventional cell's three axes.", "known_errors": "Against measurements, the main method's activation energies with equilibrium vacancies, taken at a pure element's chemical potential or midway between the two and not at these records' narrower limits, were 51% off on average (2.25 eV, and at worst 101% too high, for Mo in MoSi₂) for 10 cases in TiC, ZrC, NbC, NiAl, MoSi₂, TiSi₂, CoSi₂ and TiN, and 9 were too high. That misses our mark for the values. The other functionals erred alike. The cell's size and the search's limits explain a part. The rest, which wasn't tested, is probably that real samples are off stoichiometry, and diffuse by clusters of defects or along boundaries. So diffusion in a real film may be many decades faster. The barrier wasn't checked apart from the other terms. In tests, a final mesh 1.6 times as dense moved 9 barriers by 0.01 eV on average (0.4% of their size, and 0.03 eV at most), and 21 vacancies' formation energies by 0.03 eV on average (1.4% of their size, and 0.13 eV at most). Cells of twice the size moved 14 barriers by 0.09 eV on average (3.0% of their size, and 0.39 eV at most), and 12 vacancies' formation energies by 0.07 eV on average (2.3% of their size, and 0.29 eV at most). VASP in our DFT code's place moved 7 barriers by 0.01 eV on average (0.3% of their size, and 0.02 eV at most), and 4 vacancies' formation energies by 0.01 eV on average (0.3% of their size, and 0.02 eV at most). The search can miss a lower path or form. Of 53 routes that a test searched again, twice as hard and with other potentials, 4 ended with a saddle or a resting form over 0.1 eV lower, and 2 with one that much higher, by up to 23% of the barrier. Binding energies are less sure in proportion. The denser mesh moved 7 of them by 0.03 eV on average (9% of their size, and 0.06 eV at most), and the larger cells moved 10 by 0.04 eV (10%, and 0.14 eV at most).", "doubts": ["Some of these results are doubtful; see the notes after them."], "host": {"name": "Mo₃Al", "structure": "Cr₃Si type (A15)", "space_group": "Pm-3n (223)", "r²SCAN lattice constants, Å": [4.947, 4.947, 4.947], "r²SCAN bulk modulus, GPa": 235, "supercell": "128 sites, at least 13.99 Å from their images", "formation energy, eV per atom": {"r²SCAN": -0.26, "PBEsol": -0.24, "RPBE": -0.23, "optB86b-vdW": -0.23}, "r²SCAN mean Bader charges, e": {"Mo": -0.39, "Al": 1.18}, "r²SCAN chemical potentials, in eV from the pure elements'": {"Mo-rich": {"Mo": 0.0, "Al": -1.03}, "Al-rich": {"Mo": -0.34, "Al": 0.0}}}, "values": {"migration barrier, eV": {"r²SCAN": 4.0, "PBEsol": 4.0, "RPBE": 3.77, "optB86b-vdW": 3.83}, "vacancy's formation energy, eV": {"against pure Mo": {"r²SCAN": 3.36, "PBEsol": 3.35, "RPBE": 3.05, "optB86b-vdW": 3.2}, "Mo-rich": {"r²SCAN": 3.36, "PBEsol": 3.35, "RPBE": 3.05, "optB86b-vdW": 3.2}, "Al-rich": {"r²SCAN": 3.02, "PBEsol": 3.03, "RPBE": 2.74, "optB86b-vdW": 2.9}}, "activation energy with equilibrium vacancies, eV": {"Mo-rich": {"r²SCAN": 5.88, "PBEsol": 5.86, "RPBE": 5.36, "optB86b-vdW": 5.6}, "Al-rich": {"r²SCAN": 5.54, "PBEsol": 5.54, "RPBE": 5.05, "optB86b-vdW": 5.3}}, "binding energy of the lowest pair, eV": {"r²SCAN": 1.49, "PBEsol": 1.49, "RPBE": 1.46, "optB86b-vdW": 1.43}, "activation energy at a fixed concentration of vacancies, eV": {"r²SCAN": 2.52, "PBEsol": 2.51, "RPBE": 2.31, "optB86b-vdW": 2.4}, "r²SCAN binding energy of a pair 4.63 Å apart, partly with the quicker settings, eV": -0.04, "the path's highest hop that moves the guest": {"in which": "the guest moves 2.85 Å", "its top over the lowest pair, eV": {"r²SCAN": 2.1, "PBEsol": 2.13, "RPBE": 2.02, "optB86b-vdW": 2.07}}, "directions": "That barrier is for travel along [0 1 0] or any equivalent. A vacancy that goes further than 4.7 Å from the guest wasn't tried, and might open more directions at that barrier.", "migration barrier in all three dimensions (an upper bound), eV": {"r²SCAN": 4.56, "PBEsol": 4.61, "RPBE": 4.35, "optB86b-vdW": 4.41}, "agreement": "r²SCAN, PBEsol, RPBE and optB86b-vdW put the migration barrier from 3.77 to 4.00 eV, a spread of 6% of r²SCAN's value."}, "rates": {"about": "Each is log₁₀ of a rate in s⁻¹, as ν exp(−E/kT) with that functional's energy. ν is 4.4 THz, the frequency in a sine-shaped well of the limiting hop's r²SCAN height, length and mass. That leaves out the entropy and the number of equivalent hops, which can add two or more decades, and an error of 0.1 eV is 0.75 decades at 400 °C.", "one pair's passages over the highest saddle": {"100 °C": {"r²SCAN": -41.4, "PBEsol": -41.4, "RPBE": -38.3, "optB86b-vdW": -39.1}, "400 °C": {"r²SCAN": -17.3, "PBEsol": -17.3, "RPBE": -15.6, "optB86b-vdW": -16.0}, "800 °C": {"r²SCAN": -6.2, "PBEsol": -6.1, "RPBE": -5.1, "optB86b-vdW": -5.3}}}, "the lowest form, in r²SCAN": {"form": "The guest is on a site of Mo, 0.59 Å from its centre. Empty site: Mo (1.9 Å from the guest).", "guest's nearest atoms' distances, Å": {"Al": [2.66, 2.66, 3.04, 3.04], "Mo": [2.96, 2.97, 2.97, 2.97, 3.01, 3.33, 3.33, 3.33, 3.33]}, "guest's Bader charge, e": 0.74, "guest's Bader volume, Å³": 7.6, "guest's moment, μB": 0.0, "relaxation volume, Å³": 1.0, "atoms around the guest (x y z from it, Å)": "Al 0.68 0.00 -2.57; Al 0.68 0.00 2.57; Mo 0.66 -2.61 1.23; Mo 0.65 -2.61 -1.24; Mo 0.66 2.62 -1.23; Mo 0.66 2.61 1.24; Mo -3.01 0.00 0.00; Al -1.80 2.45 0.00; Al -1.80 -2.45 0.00; Mo -1.82 1.24 2.49; Mo -1.82 -1.24 2.49; Mo -1.83 1.23 -2.49; Mo -1.83 -1.24 -2.49"}, "the highest saddle, in r²SCAN": {"on a hop in which": "an atom of Mo moves 3.24 Å", "that atom's nearest atoms' distances, Å": {"Al": [2.42, 2.54], "Mo": [2.45, 2.5, 3.0], "Na": [2.57]}, "guest's nearest atoms' distances, Å": {"Mo": [2.57, 2.62, 2.97, 2.97, 3.05, 3.12, 3.12, 3.18, 3.18], "Al": [2.72, 2.73, 2.88, 2.92]}, "guest's Bader charge, e": 0.71, "guest's Bader volume, Å³": 6.8, "guest's moment, μB": 0.0, "relaxation volume, Å³": 3.7, "atoms around the guest (x y z from it, Å)": "Mo 2.05 0.77 1.36; Mo -2.62 0.04 0.14; Al 1.15 -2.46 0.14; Al -1.37 0.03 -2.36; Al 1.06 2.68 0.00; Al -1.30 0.05 2.61; Mo 1.12 -1.22 -2.46; Mo 1.13 1.26 -2.44; Mo -1.37 -2.49 -1.11; Mo -1.41 2.54 -1.13; Mo -1.36 -2.45 1.37; Mo -1.36 2.53 1.35; Mo 1.21 -1.17 2.70"}, "path": {"about": "Energies here are r²SCAN's with the quicker settings, over form A, which is the lowest with the final ones. These hops can be repeated without end, and each round advances the guest by 2.47 Å along [0 1 0] on average.", "forms": {"A": {"energy, eV": 0.0, "form": "The guest is on a site of Mo, 0.59 Å from its centre. Empty site: Mo (1.9 Å from the guest)."}, "B": {"energy, eV": 1.19, "form": "The guest is on a site of Mo, 0.09 Å from its centre. Empty site: Mo (2.9 Å from the guest)."}}, "hops": [{"from": "A", "to": "B", "in which": "an atom of Mo moves 3.24 Å", "top, eV": 3.99}, {"from": "B", "to": "B", "in which": "the guest moves 2.85 Å", "top, eV": 2.12}, {"from": "B", "to": "A", "in which": "an atom of Mo moves 3.24 Å", "top, eV": 3.99}]}, "notes_on_the_results": {"doubts": ["A host atom's hop limits the path, and atoms can take wrong sites well under its top. Cycles with two host atoms on wrong sites weren't tried, so the barrier is an upper bound."]}, "run_times": ["r²SCAN relaxation of the perfect supercell, in our DFT code (128 atoms): 73 s on 16 vCPUs (AMD EPYC).", "r²SCAN single points at the full cutoff, on the fine mesh with a search for lower electronic states, and on the coarse mesh, in our DFT code, 7 runs (127 to 128 atoms): 38 to 60 s each on one H100.", "single points in PBEsol, RPBE, optB86b-vdW, in our DFT code, 4 runs (127 to 128 atoms): 11 to 26 s each on one H100.", "relaxations of a reference crystal or molecule in each functional, in our DFT code, 8 runs (1 to 8 atoms): 5 to 21 s each on 8 vCPUs (AMD EPYC).", "a search for forms and paths with the learned potential PET-MAD-S 1.6, which only proposes structures (127 atoms): 2,092 s on 8 vCPUs (AMD EPYC).", "a stretch of the search for the lowest path, which is many r²SCAN relaxations and elastic bands, in our DFT code (127 atoms): 323 s on one H100.", "a search for single sites' forms with the learned potential PET-MAD-S 1.6, which only proposes structures, 2 runs (127 to 128 atoms): 116 to 300 s each on 4 vCPUs (AMD EPYC, Intel Xeon).", "r²SCAN relaxations of one site, in our DFT code, 2 runs (127 to 128 atoms): 189 to 239 s each on 8 vCPUs (AMD EPYC, Intel Xeon 6975P-C)."]}